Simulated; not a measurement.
{"formula": "Mg2NF", "space_group": "I4_1/amd", "property": "Bader charges", "method": {"name": "r²SCAN, with Bader's analysis of the density", "program": "our DFT code", "known_error": "In our tests on over 100 crystals, our DFT code's and VASP's mean charges of an element differed by 0.01 e in the median, and by about 0.3 e at most, in perchlorates, where our DFT code's match a calculation with all the electrons."}, "notes": ["A Bader charge is not an oxidation state: in a salt it's usually smaller, and in an alloy it also counts how the atoms share the space.", "Our own script averages the atoms' charges, and gives any maximum of the density on a bond between two like atoms of a non-metal or metalloid to those atoms.", "The remaining notes are on the crystal's structure and ground state.", "The gap in r²SCAN is typically 20 to 30% too narrow, by our tests."], "structure": {"origin_choice": 2, "cell": {"a": 4.173, "c": 10.052}, "sites": [["Mg", "8e", 0, 0.25, 0.0874], ["N", "4a", 0, 0.75, 0.125], ["F", "4b", 0, 0.25, 0.375]], "relaxed_in": "r²SCAN", "starting_structure": "a calculated one from the Materials Project"}, "values": {"mean_charges_e": {"Mg": 1.71, "N": -2.44, "F": -0.99}, "mean_basin_volumes_Å3": {"Mg": 5.0, "N": 19.8, "F": 14.0}}, "ground_state": {"method": "r²SCAN", "program": "our DFT code", "energy_above_hull_meV_per_atom": 4, "magnetic_order": "none"}, "run_times": {"this_property": ["Our DFT code, r²SCAN single point with Bader charges (8 atoms, 512 k-points): 4 s on 4 vCPUs (AMD EPYC)."]}}